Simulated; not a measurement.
{"formula": "V3Pd", "space_group": "Pm-3n", "property": "surface energy and work function", "of": {"face": "(1 1 1)", "terminations": ["3 V, with Pd at 0.69 Å beneath it as cut", "Pd, with 3 V at 0.69 Å beneath it as cut"]}, "method": {"name": "r²SCAN on a slab", "program": "dft"}, "notes": ["The cut breaks 37.6 V–V (2.39 to 2.95 Å) and 30.1 V–Pd (2.68 to 2.69 Å) bonds per nm², for the two new faces together.", "The slab's two sides differ, so its energy and stress are their means, and any pair of numbers is in the order of the terminations.", "The slab is bare and stoichiometric. A learned potential (PET-OMat) chose its cut and starting positions, from which r²SCAN relaxed it, with its middle held.", "The remaining notes are on the crystal's structure and ground state.", "r²SCAN can give a metal moments that are too large, or that the real one lacks, and can choose the wrong order."], "caution": "Some of these results are doubtful; see the notes after them.", "values": {"mean_surface_energy_J_per_m2": null, "work_function_eV": null}, "structure": {"cell": {"a": 4.799}, "sites": [["V", "6c", 0.25, 0, 0.5], ["Pd", "2a", 0, 0, 0]], "relaxed_in": "r²SCAN", "starting_structure": "a measured one from the Crystallography Open Database", "slab": {"atoms": 32, "thickness_A": 11.1, "surface_cell": {"a": 6.79, "b": 6.79, "gamma": 60.0}}}, "ground_state": {"method": "r²SCAN", "program": "dft", "energy_above_hull_meV_per_atom": 4, "magnetic_order": "antiferromagnetic"}, "notes_on_the_results": {"notes": ["The slab, or the cell that it's set against, may not have kept the crystal's state of spins and orbitals. So its figures are unreliable, and none is given as a value.", "The remaining notes are on the crystal's structure and ground state.", "Learned potentials relaxed some other structures of this formula and put them higher, and DFT didn't calculate them, so one may still be lower."], "on_the_method": {"known_error": "None applies, since it gives no value."}}, "run_times": {"this_property": ["The learned potential PET-OMat, first guess at the structure, which DFT may not use (8 atoms): 9 s on 4 vCPUs (Intel Xeon).", "The learned potential PET-OMat, screening and relaxations of candidate slabs, 3 runs (at most 96 atoms): from 48 s (1 face) to 82 s (8 faces) on 16 vCPUs, summing to 3.3 min.", "r²SCAN relaxation in a fixed cell, with its SCF unconverged, 7 runs (spin-polarised, cell with vacuum): from 21 min (32 atoms, 36 k-points) to 4.5 h (64 atoms, 24 k-points) on 16 vCPUs, summing to 15 h.", "r²SCAN relaxation in a fixed cell, 3 runs (spin-polarised, cell with vacuum): from 89 min (24 atoms, 64 k-points, 9 steps) to 2.0 h (32 atoms, 48 k-points, 7 steps) on 32 vCPUs (AMD EPYC), summing to 5.4 h.", "r²SCAN relaxation in a fixed cell, 2 runs (spin-polarised, cell with vacuum): 79 min (32 atoms, 48 k-points, 6 steps) and 2.4 h (48 atoms, 36 k-points, 8 steps) on 16 vCPUs.", "r²SCAN single point, 8 runs (spin-polarised): from 1.8 min (8 atoms, 2,016 k-points) to 65 min (48 atoms, 64 k-points, cell with vacuum) on 16 vCPUs, summing to 2.4 h.", "r²SCAN single point (32 atoms, 96 k-points, spin-polarised, cell with vacuum): 50 min on 32 vCPUs (Intel Xeon).", "r²SCAN relaxation in a fixed cell, out of memory, 2 runs (spin-polarised, cell with vacuum): 4 s (64 atoms, 24 k-points) and 6 s (48 atoms, 32 k-points) on 32 vCPUs (AMD EPYC).", "Together these used 532 vCPU-hours.", "These runs were for 7 cuts of its faces together."]}}